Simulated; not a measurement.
{"formula": "ZnPt3O6", "space_group": "Cmmm", "property": "band gap", "method": {"name": "HSE06, without phonons or spin–orbit coupling, but for the values that name the coupling", "program": "dft", "known_error": "We have no test on such crystals, and in our tests on nine compounds of Pd, Pt or Ir without moments, none an oxide, fluoride or chloride, HSE06 missed the measured gap by 0.3 eV on average, either way."}, "notes": ["The change that spin–orbit coupling makes to the gap is from HSE06 made self-consistent with it.", "Coordinates of k are in the reciprocal axes of the conventional cell."], "values": {"band_gap_eV": 1.23, "gap_type": "indirect", "valence_top_at": "zone-boundary point k = (0, 1, 0.5)", "conduction_bottom_at": "zone-boundary point k = (0, 0, 0.5)", "least_direct_gap_eV": 1.28, "least_direct_gap_at": "zone-boundary point k = (0, 0, 0.5)", "band_gap_with_spin_orbit_eV": 1.11, "gap_type_with_spin_orbit": "indirect, but nearly direct", "least_direct_gap_with_spin_orbit_eV": 1.12}, "structure": {"cell": {"a": 7.112, "b": 9.937, "c": 3.174}, "sites": [["Zn", "2a", 0, 0, 0], ["Pt", "2b", 0.5, 0, 0], ["Pt", "4f", 0.25, 0.25, 0.5], ["O", "4j", 0, 0.1492, 0.5], ["O", "8p", 0.2109, 0.3722, 0]], "relaxed_in": "r²SCAN", "starting_structure": "a calculated one from the Materials Project"}, "ground_state": {"method": "r²SCAN", "program": "dft", "energy_above_hull_meV_per_atom": 0, "band_gap_eV": 0.55, "band_gap_with_spin_orbit_eV": 0.48, "magnetic_order": "none"}, "run_times": {"this_property": ["HSE06 single point with band energies, 2 runs (10 atoms): 15 s (54 k-points, bands at 1 k-point) and 56 s (150 k-points, bands at 4 k-points) on 16 vCPUs (AMD EPYC).", "HSE06+SOC single point with band energies (10 atoms, 54 k-points, bands at 1 k-point): 2.3 min on 16 vCPUs (AMD EPYC).", "Together these used 56 vCPU-minutes."]}}